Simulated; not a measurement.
{"formula": "FePO4", "space_group": "Pc", "property": "band gap", "method": {"name": "HSE06, without phonons or spin–orbit coupling", "program": "dft", "known_error": "In our tests on 44 magnetic insulators of 3d metals, HSE06 missed the measured gap, mostly an edge of absorption, by 0.7 eV on average, and was usually too wide."}, "notes": ["Whether the gap is direct is judged in the zone of the magnetic cell, which is twice as large as the crystal's primitive cell and folds its bands.", "Excitations within a partly filled d shell can absorb light far below this gap.", "The remaining notes are on the crystal's structure and ground state.", "r²SCAN+U can choose the wrong magnetic order, or give one to a crystal that really has none."], "caution": "The crystal's structure or ground state is in some doubt; see the notes after the results.", "values": {"band_gap_eV": 4.37, "gap_type": "indirect, but nearly direct", "least_direct_gap_eV": 4.38, "sizes_of_the_largest_moments_within_atomic_spheres_μB": {"Fe": 3.89, "O": 0.11}}, "measured": ["Measured on FePO4 (Pnma): ordered moment 4.15 μB (for Fe, at 2 K, by neutron diffraction, on a powder)."], "structure": {"cell": {"a": 8.527, "b": 4.959, "c": 8.916, "beta": 94.17}, "sites": [["Fe", "2a", 0, 0.1074, 0], ["Fe", "2a", 0.4966, 0.3761, 0.2303], ["P", "2a", 0.3723, 0.1033, 0.5414], ["P", "2a", 0.8713, 0.3977, 0.3096], ["O", "2a", 0.2122, 0.0351, 0.04], ["O", "2a", 0.3792, 0.3266, 0.6605], ["O", "2a", 0.3954, 0.2239, 0.3872], ["O", "2a", 0.5005, 0.1095, 0.0805], ["O", "2a", 0.6998, 0.4914, 0.2877], ["O", "2a", 0.8879, 0.2043, 0.4444], ["O", "2a", 0.9191, 0.2544, 0.1687], ["O", "2a", 0.9767, 0.3549, 0.8407]], "relaxed_in": "r²SCAN+U (U = 2.5 eV on Fe)", "starting_structure": "a calculated one from the Alexandria database"}, "ground_state": {"method": "r²SCAN+U", "program": "dft", "energy_above_hull_meV_per_atom": 34, "band_gap_eV": 3.19, "magnetic_order": "antiferromagnetic"}, "notes_on_the_results": {"notes": ["The remaining notes are on the crystal's structure and ground state.", "The crystal lies 34 meV per atom above another structure of this formula, one from the Materials Project in space group P-1.", "Another structure of this formula, a measured one (COD 1518115) in space group P3_121, lies 17 meV per atom below the crystal."]}, "run_times": {"this_property": ["HSE06 single point with band energies (48 atoms, 8 k-points, bands at 5 k-points, spin-polarised): 4.5 min on 32 vCPUs (Intel Xeon)."]}}